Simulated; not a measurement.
{"formula": "ZrNI", "space_group": "Pmmn", "property": "phonon spectrum", "method": {"name": "harmonic phonons by finite displacements in r²SCAN+rVV10", "program": "Our DFT code for the forces and phonopy 4.13 for the interpolation, with our own scripts for the force constants and sums", "known_error": "In our tests of r²SCAN, 11 of 136 crystals with a measured structure had an imaginary mode, and in 7 crystals whose lowest mode was at 20i to 73i cm⁻¹, VASP's lay within 9 cm⁻¹ of it."}, "notes": ["The force constants are from frozen waves at 9 distinct wavevectors, on a superlattice that is at least 11 Å across.", "The LO–TO splitting is from Born charges and ε∞ found by perturbation theory in our DFT code with r²SCAN.", "The optical frequencies at Γ are without the shift of the longitudinal modes.", "The zone's boundary is listed only where a wave doubles the cell.", "The dispersion's lines are in the reciprocal axes of the conventional cell, and run from Γ up to the wave that doubles the primitive cell. A point with * is interpolated, which is least sure for the lowest branches, and can make a real mode imaginary. At ζ = 0 the longitudinal modes have their shift for that direction. A mode with * that lies below the lowest calculated one may be the interpolation's own error.", "A negative frequency is an imaginary one.", "Wavevectors q are in the reciprocal axes of the conventional cell.", "The values leave out spin–orbit coupling.", "The remaining notes are on the crystal's structure and ground state.", "The gap in r²SCAN+rVV10 is typically 20 to 30% too narrow, by our tests.", "With spin–orbit coupling a gap in r²SCAN+rVV10 is usually too narrow, so it needn't be nearer the real one than the gap without."], "caution": "Some of these results are doubtful; see the notes after them.", "structure": {"origin_choice": 2, "cell": {"a": 3.746, "b": 4.1, "c": 9.475}, "sites": [["Zr", "2a", 0.25, 0.25, 0.0902], ["N", "2b", 0.25, 0.75, 0.0246], ["I", "2b", 0.25, 0.75, 0.6668]], "relaxed_in": "r²SCAN+rVV10", "starting_structure": "a calculated one from the Materials Project"}, "values": {"has_imaginary_modes": true, "most_imaginary_frequency_cm-1": -9, "most_imaginary_at": "q = (1/2, 0, 1/2)", "highest_frequency_cm-1": 758, "optical_frequencies_at_gamma_cm-1": [40, 46, 71, 96, 113, 181, 184, 199, 282, 362, 412, 412, 569, 597, 637], "highest_longitudinal_frequency_at_gamma_cm-1": 670, "frequencies_at_zone_boundary_cm-1": {"q = (1/2, 0, 1/2)": [-9, -9, 108, 108, 117, 117, 162, 162, 166, 166, 264, 264, 440, 440, 538, 538, 615, 615], "q = (1/2, 0, 0)": [-9, -9, 107, 107, 119, 119, 162, 162, 166, 166, 265, 265, 440, 440, 538, 538, 614, 614], "q = (0, 0, 1/2)": [18, 20, 30, 30, 49, 66, 99, 107, 181, 191, 199, 282, 362, 412, 412, 597, 602, 637], "q = (0, 1/2, 0)": [62, 62, 70, 70, 77, 77, 157, 157, 181, 181, 289, 289, 429, 429, 509, 509, 737, 737], "q = (0, 1/2, 1/2)": [62, 62, 64, 64, 81, 81, 157, 157, 182, 182, 289, 289, 428, 428, 509, 509, 738, 738], "q = (1/2, 1/2, 1/2)": [62, 62, 114, 114, 119, 119, 158, 158, 208, 208, 327, 327, 364, 364, 444, 444, 758, 758], "q = (1/2, 1/2, 0)": [62, 62, 114, 114, 119, 119, 157, 157, 208, 208, 328, 328, 364, 364, 444, 444, 758, 758]}, "dispersion_cm-1": {"(ζ, 0, 0)": {"ζ = 0": [0, 0, 0, 40, 46, 71, 113, 114, 181, 184, 199, 282, 412, 412, 567, 569, 597, 637], "ζ = 1/8*": [20, 25, 38, 51, 74, 87, 97, 135, 174, 198, 204, 271, 403, 430, 550, 584, 602, 633], "ζ = 1/4*": [21, 32, 55, 88, 103, 110, 118, 157, 164, 193, 236, 251, 399, 466, 511, 599, 612, 617], "ζ = 3/8*": [5, 18, 89, 100, 118, 123, 147, 160, 166, 181, 253, 260, 414, 472, 501, 582, 605, 619], "ζ = 11/24*": [-10, 3, 105, 106, 117, 122, 161, 161, 163, 172, 262, 265, 431, 450, 525, 553, 611, 617], "ζ = 1/2": [-9, -9, 107, 107, 119, 119, 162, 162, 166, 166, 265, 265, 440, 440, 538, 538, 614, 614]}, "(0, ζ, 0)": {"ζ = 0": [0, 0, 0, 40, 46, 71, 96, 113, 181, 184, 199, 282, 362, 412, 569, 597, 637, 670], "ζ = 1/8*": [11, 36, 38, 46, 71, 75, 106, 118, 180, 180, 214, 281, 375, 410, 530, 592, 669, 692], "ζ = 1/4*": [32, 53, 54, 58, 68, 93, 127, 148, 175, 176, 244, 283, 409, 411, 480, 576, 704, 727], "ζ = 3/8*": [56, 59, 65, 65, 68, 88, 145, 167, 175, 178, 273, 289, 416, 447, 460, 549, 725, 741], "ζ = 1/2": [62, 62, 70, 70, 77, 77, 157, 157, 181, 181, 289, 289, 429, 429, 509, 509, 737, 737]}, "(0, 0, ζ)": {"ζ = 0": [0, 0, 0, 40, 46, 71, 96, 113, 181, 190, 199, 282, 362, 412, 412, 597, 602, 637], "ζ = 1/8*": [6, 7, 11, 38, 46, 71, 97, 112, 181, 190, 199, 282, 362, 412, 412, 597, 602, 637], "ζ = 1/4*": [11, 13, 21, 35, 48, 69, 98, 110, 181, 191, 199, 282, 362, 412, 412, 597, 602, 637], "ζ = 3/8*": [16, 18, 28, 32, 49, 67, 99, 108, 181, 191, 199, 282, 362, 412, 412, 597, 602, 637], "ζ = 1/2": [18, 20, 30, 30, 49, 66, 99, 107, 181, 191, 199, 282, 362, 412, 412, 597, 602, 637]}}, "density_of_states": {"bin_width_cm-1": 40, "percent_of_modes": [5, 13, 16, 9, 8, 5, 5, 5, 2, 4, 4, 6, 3, 2, 2, 2, 2, 2, 5], "percent_imaginary": 0.2}, "mean_frequency_cm-1": null, "zero_point_energy_meV_per_atom": null, "vibrational_entropy_J_per_K_mol_atoms": null, "isochoric_heat_capacity_J_per_K_mol_atoms": null}, "ground_state": {"method": "r²SCAN+rVV10", "program": "our DFT code", "energy_above_hull_meV_per_atom": 0, "magnetic_order": "none"}, "notes_on_the_results": {"notes": ["There are imaginary modes at 2 of the 9 wavevectors that were calculated. The lowest calculated mode is 9i cm⁻¹ at q = (1/2, 0, 1/2). It has 100% of its kinetic energy on I, and moves the atoms mostly along b. I moves furthest. So the crystal would probably distort at 0 K, unless zero-point motion prevents it. Heat can make such a structure stable, which harmonic phonons can't show.", "The sums over the modes don't count as values, since they need every mode to be real. With every imaginary mode, which is 0.2% of all, taken as a real one of the same size, the sums over the zone give a mean frequency of 271 cm⁻¹, a zero-point energy of 50.5 meV per atom, and at 298 K an entropy of 29.5 and a heat capacity of 20.8 J/(K·mol of atoms). The lowest gap in the spectrum runs from 328 to 347 cm⁻¹."]}, "run_times": {"this_property": ["Our DFT code, r²SCAN+rVV10 single point, 7 runs (6 atoms, 192 k-points): 11 to 25 s each on 4 vCPUs (AMD EPYC), summing to 2.4 min.", "Our DFT code, r²SCAN+rVV10 single point, 30 runs: from 9 s (12 atoms, 96 k-points) to 29 s (24 atoms, 48 k-points) on 16 vCPUs (AMD EPYC), summing to 7.8 min.", "Our DFT code, r²SCAN DFPT permittivity and Born charges with their ground state (6 atoms, 100 k-points, further k-points of its own for the field's response): 67 s on 4 vCPUs (AMD EPYC).", "phonopy, phonon spectrum and thermal properties from given force constants (6 atoms): 2 s on 4 vCPUs (AMD EPYC).", "phonopy, phonon density of states from given force constants (6 atoms): 2 s on 4 vCPUs (AMD EPYC).", "phonopy, phonon dispersion from given force constants (6 atoms): 1 s on 4 vCPUs (AMD EPYC).", "Together these used 2.3 vCPU-hours."]}}